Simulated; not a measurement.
{"formula": "C20H18CdN2O10", "space_group": "P-1", "property": "orbital make-up of the electronic states", "method": {"name": "r²SCAN+rVV10, with Löwdin's projections of the states", "program": "our DFT code", "known_error": "In our tests on 61 crystals, our DFT code and VASP agreed within 0.05 eV on a centre and 1 point on a share nine times in ten, but another choice of orbitals often changes a share by 10 to 60% of itself, and typically moves a centre by 0.1 eV, or by 0.3 for an early metal's d and 0.7 for a metal's p."}, "notes": ["Our DFT code projects the states on free atoms' orbitals, made orthogonal by Löwdin's method, and our own script averages over energy, so counts and shares are approximate.", "A shell's centre is the mean energy of the middle 80% of its filled states, over all its element's atoms, and its marks are the means around their 10% and 90% points. Its count includes its share of the bonds, so a formally empty shell has one too.", "In our tests against measurement (in arXiv:1505.05245 and arXiv:2007.11150), r²SCAN put the d states of Zn and Cd 1.6 to 3.2 eV too high.", "Energies are from the valence-band top, and states are counted down to −12 eV, or −17 for Cd 4d. A shell may have gaps between its marks, so its centre is a mean and needn't be a level. Weight in a distant band can pull a mark far out, and the centre too.", "The shares of the highest filled and the lowest empty state are means over any states that are degenerate with them. Those within 0.3 eV can differ, since a flatter band nearby can outweigh that state.", "The rest of the states lies in shells that aren't named, such as most elements' outer s, or in no orbital, as between the atoms. Most metals' empty p shells aren't projected on, so their neighbours' counts and shares take in part of that weight.", "The remaining notes are on the crystal's structure and ground state.", "The gap in r²SCAN+rVV10 is typically 20 to 30% too narrow, by our tests."], "caution": "Some of these results are doubtful; see the notes after them.", "structure": {"cell": {"a": 7.815, "b": 8.058, "c": 8.281, "alpha": 84.93, "beta": 71.61, "gamma": 86.08}, "sites": [["N", "2i", 0.4489, 0.7743, 0.6341], ["H", "2i", 0.0658, 0.5992, 0.6165], ["H", "2i", 0.0991, 0.6517, 0.3964], ["H", "2i", 0.2042, 0.3175, 0.703], ["H", "2i", 0.2995, 0.1711, -0.0298], ["H", "2i", 0.3007, 1.0117, 0.0946], ["H", "2i", 0.3419, 0.5198, 0.1814], ["H", "2i", 0.3299, 0.8495, 0.6653], ["H", "2i", 0.3933, 0.6851, 0.8855], ["H", "2i", 0.4909, 0.1402, 0.6194], ["Cd", "1a", 0, 0, 0], ["C", "2i", 0.0426, 0.6076, 0.0325], ["C", "2i", 0.0533, 0.9709, 0.5983], ["C", "2i", 0.0846, 0.5481, 0.4935], ["C", "2i", 0.1283, 0.4435, 0.9842], ["C", "2i", 0.129, 0.9856, 0.4113], ["C", "2i", 0.2506, 0.4352, 0.4485], ["C", "2i", 0.2909, 0.324, 0.5723], ["C", "2i", 0.3662, 0.4355, 0.2815], ["C", "2i", 0.4447, 0.2225, 0.5291], ["C", "2i", 0.4857, 0.6743, 0.758], ["O", "2i", 0.0954, 0.7365, 0.0738], ["O", "2i", 0.1211, 0.9341, 0.717], ["O", "2i", 0.2872, 0.0486, 0.9818], ["O", "2i", 0.2821, 0.3779, 0.9632], ["O", "2i", 0.2827, 0.9681, 0.308]], "relaxed_in": "r²SCAN+rVV10", "starting_structure": "a measured one from the Crystallography Open Database"}, "values": {"filled_shells": {"N 2p": {"electrons_per_atom": 3.0, "centre_eV": -7.25, "lower_mark_eV": -10.7, "upper_mark_eV": -3.4}, "H 1s": {"electrons_per_atom": 0.6, "centre_eV": -7.12, "lower_mark_eV": -10.7, "upper_mark_eV": -4.3}, "Cd 4d": {"electrons_per_atom": 10.0, "centre_eV": -7.29, "lower_mark_eV": -8.4, "upper_mark_eV": -5.3}, "C 2p": {"electrons_per_atom": 2.5, "centre_eV": -6.11, "lower_mark_eV": -9.8, "upper_mark_eV": -2.5}, "O 2p": {"electrons_per_atom": 4.8, "centre_eV": -4.58, "lower_mark_eV": -8.4, "upper_mark_eV": -1.2}}, "shares_within_0.3_eV_of_the_valence_band_top_percent": {"O 2p": 70, "C 2p": 24, "H 1s": 1, "Cd 4d": 1, "the rest": 4}, "shares_within_0.3_eV_of_the_conduction_band_bottom_percent": {"C 2p": 72, "N 2p": 22, "H 1s": 2, "O 2p": 1, "the rest": 4}, "shares_of_the_highest_filled_state_percent": {"O 2p": 71, "C 2p": 24, "Cd 4d": 1, "H 1s": 1, "the rest": 3}, "shares_of_the_lowest_empty_state_percent": {"C 2p": 73, "N 2p": 20, "H 1s": 2, "the rest": 5}}, "ground_state": {"method": "r²SCAN+rVV10", "program": "our DFT code", "energy_above_hull_meV_per_atom": 238, "magnetic_order": "none"}, "notes_on_the_results": {"notes": ["What a shell has below the lowest energy that is counted, as in the 2s bands of N, O and F, is left out, so its count can be short. That limit may run through a band here, so the marks and centres of N 2p and H 1s may depend on it."]}, "run_times": {"this_property": ["Our DFT code, r²SCAN+rVV10 single point with density of states (51 atoms, 48 k-points, 392-point k-mesh for the density of states): 2.3 min on 16 vCPUs (AMD EPYC)."]}}